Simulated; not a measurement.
{"formula": "La3Rh7As4", "space_group": "C2/m", "property": "relaxed structure and formation energy", "method": {"name": "r²SCAN", "program": "dft", "known_error": "On compounds other than oxides and halides in our tests, it missed measured formation enthalpies by 0.06 eV per atom and volumes by 1.6% on average. Its competing phases and elements may have used any of our builds. Put on one zero, their energies agreed within 0.13 meV per atom in nine of ten, but about one magnetic run in fifty ended in another state."}, "notes": ["A learned potential took the relaxation's first steps, and DFT finished it. No distortion of lower symmetry was looked for, except any that an order of spins or orbitals brings, so the crystal may be unstable against one.", "The hull is built from a list of measured and predicted phases of these elements, in the same method. Most of those were relaxed by a learned potential and then loosely by DFT, which in a few left the potential's cell as it was.", "In our tests the cohesive energies of 22 transition metals missed by 0.4 eV per atom on average, and a compound carries its elements' errors in proportion.", "The states at the Fermi level are averaged over about 0.1 eV.", "A label such as La1 counts that element's sites, in the structure's order.", "The formation energy is relative to double hcp La, fcc Rh and black As (not its usual form).", "Our list of phases has no other structure of this formula, so none was compared."], "structure": {"cell": {"a": 15.747, "b": 4.122, "c": 9.624, "beta": 125.79}, "sites": [["La", "2a", 0, 0, 0], ["La", "4i", 0.3327, 0, 0.3385], ["Rh", "2c", 0, 0, 0.5], ["Rh", "4i", 0.1684, 0, 0.4231], ["Rh", "4i", 0.3011, 0, 0.958], ["Rh", "4i", 0.494, 0, 0.7287], ["As", "4i", 0.1107, 0, 0.8321], ["As", "4i", 0.3342, 0, 0.7226]], "relaxed_in": "r²SCAN", "before_relaxation": {"source": "a calculated one from the Alexandria database", "space_group": "C2/m", "cell": {"a": 15.802, "b": 4.146, "c": 9.649, "beta": 125.62}, "sites": [["La", "2a", 0, 0, 0], ["La", "4i", 0.3317, 0, 0.337], ["Rh", "2c", 0, 0, 0.5], ["Rh", "4i", 0.1675, 0, 0.4238], ["Rh", "4i", 0.3016, 0, 0.9586], ["Rh", "4i", 0.4937, 0, 0.726], ["As", "4i", 0.1104, 0, 0.8324], ["As", "4i", 0.3346, 0, 0.7243]]}}, "values": {"formation_energy_eV_per_atom": -0.932, "energy_above_hull_meV_per_atom": 54, "cohesive_energy_eV_per_atom": 5.32, "band_gap_eV": 0.0, "states_at_fermi_level_per_eV_per_atom": 0.64, "unenhanced_sommerfeld_coefficient_mJ_per_K2_per_mol_of_atoms": 1.5, "density_g_per_cm3": 9.42, "volume_Å3_per_atom": 18.1, "magnetic_order": "none", "dimensions_of_bonding": 3, "is_polar": false, "nearest_neighbours_Å": {"Rh–As": 2.48, "La–Rh": 2.97, "La–As": 2.99}, "neighbours": {"La1": "6 As (2 at 2.99 and 4 at 3.17 Å) and 10 Rh (4 at 3.28, 2 at 3.31 and 4 at 3.57 Å) [LaAs₆ octahedron, angles 81 to 99°]", "La2": "10 Rh at 2.97 to 3.39 Å and 4 As (2 at 3.07 and 2 at 3.11 Å) [1 more As at 3.68 Å]", "Rh1": "2 As at 2.60 Å (180° apart), 4 La at 2.97 Å and 6 Rh (4 at 3.06 and 2 at 3.14 Å)", "Rh2": "3 As (2 at 2.48 and 1 at 2.51 Å), 5 Rh (2 at 2.92, 2 at 2.93 and 1 at 3.14 Å) and 4 La (2 at 3.09, 1 at 3.13 and 1 at 3.31 Å)", "Rh3": "4 As (1 at 2.49, 1 at 2.60 and 2 at 2.64 Å), 3 Rh (1 at 2.85 and 2 at 3.00 Å) and 5 La (2 at 3.13, 1 at 3.39 and 2 at 3.57 Å) [RhAs₄ tetrahedron, angles 103 to 112°]", "Rh4": "3 As (1 at 2.48 and 2 at 2.54 Å), 5 Rh (1 at 2.85, 2 at 2.92 and 2 at 3.06 Å) and 4 La (1 at 3.07, 1 at 3.15 and 2 at 3.28 Å)", "As1": "6 Rh at 2.49 to 2.64 Å and 3 La (1 at 2.99 and 2 at 3.07 Å)", "As2": "5 Rh (3 at 2.48, 1 at 2.51 and 1 at 2.60 Å) and 4 La (2 at 3.11 and 2 at 3.17 Å)"}, "lowest_mixture_of_other_formulas": [{"formula": "LaRh2As", "space_group": "Cmcm", "share_of_atoms": 0.571, "formation_energy_eV_per_atom": -1.006, "structure_is_by_analogy": true}, {"formula": "LaRh3As2", "space_group": "C2/m", "share_of_atoms": 0.429, "formation_energy_eV_per_atom": -0.96, "structure_is_from": "Alexandria"}], "energy_above_that_mixture_meV_per_atom": 54}, "notes_on_the_results": {"notes": ["Through its 6 As, La1 shares edges with 4 La and 10 Rh, and corners with 8 La (La–As–La 137 to 141°) and 12 Rh. Through its 4 As, La2 shares edges with 3 La and 5 Rh, and corners with 4 La (La–As–La 137 to 141°) and 12 Rh. Through its 2 to 4 As, each Rh shares edges with 0 to 5 La and 0 to 3 Rh, and corners with 3 to 8 La and 8 to 13 Rh (Rh–As–Rh 72 to 150°).", "The relaxed crystal is itself among the listed phases, one from Alexandria.", "No lower state came from starting with parallel or opposed spins."]}, "run_times": {"relaxation_and_ground_state": ["The learned potential PET-MAD, first guess at the structure, which DFT may not use (14 atoms): 9 s on 4 vCPUs (AMD EPYC).", "r²SCAN single point, 11 runs (14 atoms): from 11 s (135 k-points, light settings) to 51 s (375 k-points) on 4 vCPUs, summing to 5.0 min.", "r²SCAN single point, 4 runs (28 atoms, spin-polarised, light settings): from 25 s (80 k-points) to 42 s (72 k-points) on 16 vCPUs (AMD EPYC), summing to 2.2 min.", "r²SCAN relaxation (14 atoms, 160 k-points, 6 steps): 14 s on 16 vCPUs (AMD EPYC).", "r²SCAN single point with band energies (14 atoms, 200 k-points, bands at 270 k-points): 2.2 min on 4 vCPUs (Intel Xeon Platinum 8488C).", "Together these used 68 vCPU-minutes."]}}